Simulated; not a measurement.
{"formula": "PdIn", "space_group": "Pm-3m", "property": "shifts of the vibrations at Γ with pressure", "method": {"name": "harmonic modes at Γ, from force constants by perturbation theory in r²SCAN, in cells with 2% less and more volume, with the shape and atoms relaxed", "program": "The DFT code, with our own scripts for the modes and their slopes", "known_error": "In our only test on a metal, Sb, the slope was nearly twice the measured one, while in 14 insulators without moments, half of 62 measured slopes, all under 10 cm⁻¹ per GPa, were met within 0.4."}, "notes": ["A Grüneisen parameter is −d ln ν/d ln V, and a slope is that times the frequency over the bulk modulus, both at zero pressure and 0 K.", "In our tests, two codes' Grüneisen parameters differed by up to 0.15 for lines above 170 cm⁻¹, and mostly by up to 0.4 for those from 90 to 150, and none under 90 was compared. For a line near 90 cm⁻¹ that pressure softens fast, they were −5.9 and −4.4.", "The k-points can move a metal's low modes far: in our tests a denser mesh raised one by half in one metal, and made a large imaginary one real in another.", "The remaining notes are on the crystal's structure and ground state.", "A real form can lie above another if it is made at high pressure or temperature. DFT can also misrank two forms, as r²SCAN puts rutile above anatase, and hcp Co above bcc."], "caution": "Some of these results are doubtful; see the notes after them.", "structure": {"cell": {"a": 3.267}, "sites": [["Pd", "1a", 0, 0, 0], ["In", "1b", 0.5, 0.5, 0.5]], "relaxed_in": "r²SCAN", "starting_structure": "a calculated one from the Materials Project"}, "values": {"highest_mode_slope_cm-1_per_GPa": 3.2, "highest_mode_gruneisen_parameter": 3.1, "least_gruneisen_parameter_of_modes_from_50_cm-1": 3.1, "modes": [{"frequency_cm-1": 139, "symmetry": "T1u", "allowed_in": "infrared", "gruneisen_parameter": 3.1, "slope_cm-1_per_GPa": 3.2, "kinetic_energy_and_motion": "Pd 52%, In 48%"}], "bulk_modulus_GPa": 133}, "ground_state": {"method": "r²SCAN", "program": "dft", "energy_above_hull_meV_per_atom": 6, "magnetic_order": "none"}, "notes_on_the_results": {"notes": ["If it's really a metal, free electrons largely hide the infrared lines.", "A separate calculation of its harmonic spectrum, by frozen waves, found no imaginary mode at its own wavevectors.", "The remaining notes are on the crystal's structure and ground state.", "Another structure of this formula, one built by analogy with a form of PdAl, in space group P2_13, lies 6 meV per atom below the crystal."]}, "run_times": {"this_property": ["r²SCAN relaxation in a fixed cell, 3 runs (2 atoms, 6,912 k-points, 1 step): 6 to 7 s each on 4 vCPUs (AMD EPYC), summing to 20 s.", "r²SCAN DFPT Γ-point phonons with their ground state, 3 runs (2 atoms, 5,488 k-points): 17 to 25 s each on 16 vCPUs (AMD EPYC), summing to 62 s.", "Together these used 18 vCPU-minutes."]}}